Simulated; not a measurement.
{"formula": "BaV3(BO3)4", "space_group": "P1", "property": "electric field gradients and quadrupole couplings", "method": {"name": "r²SCAN+U (U = 1 eV on V)", "program": "dft", "known_error": "In our tests on 74 crystals, none a known magnet or with a U, 83 quadrupole couplings lay typically 10% from the measured ones, but small ones can be far off, and in four salts with nearly degenerate d orbitals Fe's Mössbauer splittings were mostly 1.6 to 3 times too large."}, "notes": ["The gradients are for atoms at rest. Vzz is the tensor's principal value of largest size. A coupling is the size of eQVzz/h, for the isotope's tabulated quadrupole moment Q (Stone, IAEA, INDC(NDS)-0833, 2021). A site's number counts its element's sites in the structure's order.", "The gradients are those of the magnetic state, whose order, uneven filling of the orbitals or slight distortion can give a site a gradient or an asymmetry that the structure's symmetry forbids. Where it makes a site's atoms differ, the largest is given. An NQR line leaves out the hyperfine field of that order, which would split it.", "The remaining notes are on the crystal's structure and ground state.", "In our tests on oxides, the gap in r²SCAN with a U missed measured ones by 0.5 eV on average, and was about as often too wide as too narrow.", "r²SCAN+U can choose the wrong magnetic order, or give one to a crystal that really has none.", "With a U, an order of the d orbitals can distort a crystal far more than it really does."], "caution": "Some of these results are doubtful; see the notes after them.", "values": {"sites": {"Ba": {"Vzz_1e21_V_per_m2": -8.64, "asymmetry": 0.55, "isotope": "137Ba", "quadrupole_coupling_size_MHz": 49.3, "highest_NQR_line_MHz": 25.9}, "V1": {"Vzz_1e21_V_per_m2": -6.45, "asymmetry": 0.24, "isotope": "51V", "quadrupole_coupling_size_MHz": 8.11, "highest_NQR_line_MHz": 1.73}, "V2": {"Vzz_1e21_V_per_m2": 5.47, "asymmetry": 0.34, "isotope": "51V", "quadrupole_coupling_size_MHz": 6.88, "highest_NQR_line_MHz": 1.46}, "V3": {"Vzz_1e21_V_per_m2": -9.46, "asymmetry": 0.16, "isotope": "51V", "quadrupole_coupling_size_MHz": 11.9, "highest_NQR_line_MHz": 2.54}, "B1": {"Vzz_1e21_V_per_m2": 2.52, "asymmetry": 0.36, "Vzz_axis": "at 87° to its shortest bond (to O)", "isotope": "11B", "quadrupole_coupling_size_MHz": 2.47, "highest_NQR_line_MHz": 1.26}, "B2": {"Vzz_1e21_V_per_m2": 2.55, "asymmetry": 0.19, "Vzz_axis": "at 88° to its shortest bond (to O)", "isotope": "11B", "quadrupole_coupling_size_MHz": 2.5, "highest_NQR_line_MHz": 1.26}, "B3": {"Vzz_1e21_V_per_m2": 2.81, "asymmetry": 0.16, "Vzz_axis": "at 90° to its shortest bond (to O)", "isotope": "11B", "quadrupole_coupling_size_MHz": 2.76, "highest_NQR_line_MHz": 1.38}, "B4": {"Vzz_1e21_V_per_m2": 2.59, "asymmetry": 0.15, "Vzz_axis": "at 88° to its shortest bond (to O)", "isotope": "11B", "quadrupole_coupling_size_MHz": 2.55, "highest_NQR_line_MHz": 1.28}, "O1": {"Vzz_1e21_V_per_m2": -6.8, "asymmetry": 0.84, "isotope": "17O", "quadrupole_coupling_size_MHz": 4.21, "highest_NQR_line_MHz": 1.14}, "O2": {"Vzz_1e21_V_per_m2": 5.43, "asymmetry": 0.98, "isotope": "17O", "quadrupole_coupling_size_MHz": 3.36, "highest_NQR_line_MHz": 0.893}, "O3": {"Vzz_1e21_V_per_m2": 6.58, "asymmetry": 0.56, "isotope": "17O", "quadrupole_coupling_size_MHz": 4.07, "highest_NQR_line_MHz": 1.16}, "O4": {"Vzz_1e21_V_per_m2": -8.67, "asymmetry": 0.53, "isotope": "17O", "quadrupole_coupling_size_MHz": 5.36, "highest_NQR_line_MHz": 1.53}, "O5": {"Vzz_1e21_V_per_m2": 6.79, "asymmetry": 1.0, "isotope": "17O", "quadrupole_coupling_size_MHz": 4.2, "highest_NQR_line_MHz": 1.11}, "O6": {"Vzz_1e21_V_per_m2": 5.56, "asymmetry": 0.76, "isotope": "17O", "quadrupole_coupling_size_MHz": 3.44, "highest_NQR_line_MHz": 0.947}, "O7": {"Vzz_1e21_V_per_m2": -6.12, "asymmetry": 0.99, "isotope": "17O", "quadrupole_coupling_size_MHz": 3.79, "highest_NQR_line_MHz": 1.0}, "O8": {"Vzz_1e21_V_per_m2": -7.52, "asymmetry": 0.99, "isotope": "17O", "quadrupole_coupling_size_MHz": 4.66, "highest_NQR_line_MHz": 1.23}, "O9": {"Vzz_1e21_V_per_m2": -7.3, "asymmetry": 0.77, "isotope": "17O", "quadrupole_coupling_size_MHz": 4.52, "highest_NQR_line_MHz": 1.24}, "O10": {"Vzz_1e21_V_per_m2": -7.13, "asymmetry": 0.89, "isotope": "17O", "quadrupole_coupling_size_MHz": 4.42, "highest_NQR_line_MHz": 1.19}, "O11": {"Vzz_1e21_V_per_m2": 5.88, "asymmetry": 0.76, "isotope": "17O", "quadrupole_coupling_size_MHz": 3.64, "highest_NQR_line_MHz": 1.0}, "O12": {"Vzz_1e21_V_per_m2": 6.55, "asymmetry": 0.68, "isotope": "17O", "quadrupole_coupling_size_MHz": 4.05, "highest_NQR_line_MHz": 1.13}}}, "structure": {"cell": {"a": 6.088, "b": 6.166, "c": 6.182, "alpha": 103.59, "beta": 103.27, "gamma": 102.89}, "sites": [["Ba", "1a", 0, 0, 0], ["V", "1a", 0.4389, 0.9916, 0.5547], ["V", "1a", 0.5517, 0.4365, 0.9904], ["V", "1a", 0.993, 0.5435, 0.441], ["B", "1a", 0.0569, 0.4976, 0.9378], ["B", "1a", 0.4976, 0.9328, 0.0586], ["B", "1a", 0.502, 0.4975, 0.5034], ["B", "1a", 0.9381, 0.0529, 0.4995], ["O", "1a", 0.0242, 0.6023, 0.7735], ["O", "1a", 0.0844, 0.9072, 0.4943], ["O", "1a", 0.245, 0.4036, 0.981], ["O", "1a", 0.3507, 0.631, 0.4954], ["O", "1a", 0.3988, 0.9736, 0.2324], ["O", "1a", 0.4966, 0.0788, 0.9132], ["O", "1a", 0.5077, 0.3578, 0.6549], ["O", "1a", 0.6003, 0.7582, 0.0157], ["O", "1a", 0.6462, 0.4931, 0.3574], ["O", "1a", 0.7666, 0.0142, 0.6031], ["O", "1a", 0.9029, 0.4786, 0.0734], ["O", "1a", 0.9744, 0.2255, 0.3981]], "relaxed_in": "r²SCAN+U (U = 1 eV on V)", "starting_structure": "a calculated one from the Alexandria database"}, "ground_state": {"method": "r²SCAN+U", "program": "dft", "energy_above_hull_meV_per_atom": 73, "magnetic_order": "ferromagnetic"}, "notes_on_the_results": {"notes": ["By Löwdin's projections, B2's p orbital along the axis of Vzz holds 0.53 electrons, and the two across it 0.64 each on average; B3's p orbital along the axis of Vzz holds 0.48 electrons, and the two across it 0.63 each on average; B4's p orbital along the axis of Vzz holds 0.53 electrons, and the two across it 0.64 each on average. These counts move charge from anions to cations, so they compare only between sites with like neighbours, and to about 0.03 electron. In our tests an imbalance of under 0.2 electron followed the gradient poorly.", "Where the asymmetry is near 1, Vzz's sign and axis say little.", "The remaining notes are on the crystal's structure and ground state.", "The crystal's relaxation began in space group R32 with 20 atoms in the primitive cell, and didn't keep that symmetry.", "The electrons with a U may settle in several states, and this is the lowest that a search found in this cell."]}, "run_times": {"this_property": ["r²SCAN+U single point with electric field gradients (40 atoms, 224 k-points, spin-polarised): 16 min on 16 vCPUs (AMD EPYC).", "r²SCAN+U single point (40 atoms, 224 k-points, spin-polarised): 14 min on 16 vCPUs (Intel Xeon).", "Together these used 8.0 vCPU-hours."]}}